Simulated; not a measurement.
{"formula": "V", "space_group": "Im-3m", "property": "relaxed structure and ground state", "method": {"name": "PBE0", "program": "dft", "in_general": "The crystal is relaxed with density functional theory in a plane-wave PAW code, using PBE0, a hybrid functional with a quarter of exact exchange, with spin. DFT starts from a learned potential's guess (PET-MAD or PET-OMat) where that lies near the starting structure, and from the starting structure too where the guess goes far. A few collinear magnetic orders are tried wherever a moment survives, and the relaxation keeps the starting symmetry unless such an order lowers it. All this is at 0 K, for perfectly ordered crystals, without zero-point energy, spin–orbit coupling, a Hubbard U or long-range dispersion forces. Here r²SCAN relaxes each crystal first and searches its magnetic orders. PBE0 then relaxes it again on a coarser k-mesh, and its energy is corrected to the usual mesh by the change that r²SCAN shows between the two. In HSE06, where we tested it, that leaves an error of about 2 meV per atom in an insulator, and up to 20 in a metal. Where both functionals give a crystal no moments and a gap of over 0.15 eV, and r²SCAN shows that the coarser mesh displaces its structure, that is corrected in the same way."}, "notes": ["PBE0 began from r²SCAN's result, and ran on a coarser k-mesh. Its energy is corrected to the usual mesh by the change that r²SCAN shows between the two, which in a metal leaves it uncertain by 5 to 20 meV per atom."], "caution": "Some of these results are doubtful; see the notes after them.", "values": {"volume_Å3_per_atom": 13.25, "density_g_per_cm3": 6.39, "formation_energy_eV_per_atom": 0.0, "band_gap_eV": 0.0, "magnetic_order": "ferromagnetic", "net_spin_moment_μB_per_formula_unit": 0.72, "largest_atomic_spin_moment_μB": 0.59}, "structure": {"cell": {"a": 2.981}, "sites": [["V", "2a", 0, 0, 0]], "relaxed_in": "PBE0", "starting_structure": "a measured one from the Crystallography Open Database", "before_relaxation": {"space_group": "Im-3m", "cell": {"a": 3.026}, "sites": [["V", "2a", 0, 0, 0]]}}, "measured": ["Measured at 300 K: a = 3.026 Å (Evans et al., Inorganic Chemistry, 2009; COD 4302557). The relaxed volume is 4.4% smaller."], "notes_on_the_results": {"notes": ["Relaxed V: space group Im-3m, 1 atom in the primitive cell, 13.25 Å³ per atom, 6.39 g/cm³", "Neighbours: V has 14 V (8 at 2.58 and 6 at 2.98 Å).", "Formation energy: 0.000 eV per atom, from bcc V (space group Im-3m, ferromagnetic in the lowest state that our search found in PBE0, unlike the real metal).", "Magnetism: ferromagnetic, with a net moment of 0.72 μB per formula unit (μ₀M = 0.635 T). The moments within atomic spheres, whose radii are about 0.4 of each atom's shortest bond and so grow with it, are V 0.59 μB. r²SCAN gives smaller moments or none. These came from a start with parallel high spins in PBE0, which ended 48 meV per atom below its run from r²SCAN's state, before any atom moved. Opposed spins of that size weren't tried, so they may lie lower.", "The d or f electrons can settle in several states. Started with a U on them, they end 48 meV per atom lower than from the usual start, before PBE0 moves any atom, and that state is given. The U itself isn't in the result. In a magnetic alloy or element, PBE0 has several states of the d orbitals, and one of lower symmetry may lie below this one. In our tests in HSE06 one did in four of eight such metals, by 0.04 to 0.21 eV per atom.", "r²SCAN had relaxed the crystal to 13.26 Å³ per atom.", "Band gap (PBE0): none, so it is a metal."], "on_the_method": {"caveats": ["The U itself isn't in the result. In a magnetic alloy or element, PBE0 has several states of the d orbitals, and one of lower symmetry may lie below this one. In our tests in HSE06 one did in four of eight such metals, by 0.04 to 0.21 eV per atom."]}}, "run_times": {"this_calculation": ["r²SCAN single point, 9 runs: from 1 s (1 atom, 9×9×9 k-mesh, spin-polarised) to 18 s (1 atom, 26×26×26 k-mesh, spin-polarised) on 4 vCPUs (AMD EPYC), summing to 80 s.", "r²SCAN relaxation, 5 runs (1 atom): from 7 s (19×19×19 k-mesh, spin-polarised, 3 steps) to 57 s (26×26×26 k-mesh, spin-polarised, 4 steps) on 4 vCPUs, summing to 98 s.", "PBE0 single point, 3 runs (1 atom, 15×15×15 k-mesh): from 29 s to 81 s (spin-polarised) on 16 vCPUs, summing to 2.9 min.", "PBE0 relaxation (1 atom, 15×15×15 k-mesh, spin-polarised, 3 steps): 2.2 min on 16 vCPUs (AMD EPYC).", "Together these used 94 vCPU-minutes."]}}